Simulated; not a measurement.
{"formula": "InPS4", "space_group": "C222_1", "property": "band gap", "method": {"name": "HSE06, without phonons or spin–orbit coupling, but for the values that name the coupling", "program": "dft", "known_error": "In our tests on 150 semiconductors to which it gave 1 to 4 eV, HSE06 missed the measured gap by 0.3 eV on average, and was up to about 1 eV too narrow in ionic ones."}, "caution": "The crystal's structure or ground state is in some doubt; see the notes after the results.", "structure": {"cell": {"a": 8.248, "b": 8.403, "c": 8.214}, "sites": [["In", "4b", 0, 0.1883, 0.25], ["P", "4a", 0.339, 0, 0], ["S", "8c", 0.0215, 0.2983, 0.5264], ["S", "8c", 0.2138, 0.0294, 0.788]], "relaxed_in": "r²SCAN+rVV10", "starting_structure": "a calculated one from the Alexandria database"}, "values": {"band_gap_eV": 2.99, "gap_type": "direct", "valence_top_at": "Γ", "conduction_bottom_at": "Γ", "least_direct_gap_eV": 2.99, "band_gap_with_spin_orbit_eV": 2.99}, "measured": ["Measured on InPS4 (I-4): band gap 3.44 eV."], "ground_state": {"method": "r²SCAN+rVV10", "program": "dft", "energy_above_hull_meV_per_atom": 37, "band_gap_eV": 2.34, "magnetic_order": "none"}, "notes_on_the_results": {"notes": ["Spin–orbit coupling doesn't change the gap in r²SCAN on this structure, and so is taken not to change HSE06's.", "The remaining notes are on the crystal's structure and ground state.", "Another structure of this formula, a measured one (COD 2106498) in space group I-4, lies 36 meV per atom below the crystal."]}, "run_times": {"this_property": ["HSE06 single point (12 atoms, 32 k-points): 9 s on 16 vCPUs (AMD EPYC).", "r²SCAN single point, 2 runs (12 atoms): 8 s (32 k-points) and 15 s (150 k-points) on 4 vCPUs (Intel Xeon).", "r²SCAN single point with band energies, 2 runs (12 atoms, 32 k-points): 17 s (bands at 4 k-points) and 41 s (bands at 58 k-points) on 4 vCPUs (Intel Xeon).", "r²SCAN+SOC single point with band energies (12 atoms, 32 k-points, with a search for the band edges over many further k-points): 33 s on 16 vCPUs (AMD EPYC).", "Together these used 17 vCPU-minutes.", "Of these, the runs added for a study of the band edges with spin–orbit coupling (methods run: r²SCAN, r²SCAN+SOC) used 14 vCPU-minutes.", "A calculation may also rest on runs that weren't added for it."]}}